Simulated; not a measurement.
{"formula": "K2ClF6", "space_group": "C2/m", "property": "effective masses", "method": {"name": "r²SCAN without spin–orbit coupling or phonons, as the bare bands' conductivity masses, averaged over each edge's carriers at 300 K", "program": "The DFT code and BoltzTraP2 26.3.1"}, "notes": ["A carrier's mass is the harmonic mean over directions.", "The distance to the next band is the least at one k-point, among the states within 0.1 eV of the edge.", "The moments are held in their order, which a real crystal may have lost at 300 K. Another order, even of nearly the same energy, can halve or double a heavy mass.", "Values are capped at 50 mₑ. A heavier mass is only rough, and the interpolation's noise can make it far too light.", "The remaining notes are on the crystal's structure and ground state.", "r²SCAN can choose the wrong magnetic order, or give one to a crystal that really has none."], "caution": "Some of these results are doubtful; see the notes after them.", "structure": {"cell": {"a": 10.779, "b": 5.425, "c": 4.609, "beta": 89.8}, "sites": [["K", "4i", 0.3224, 0, 0.7284], ["Cl", "2a", 0, 0, 0], ["F", "4i", 0.1954, 0, 0.2316], ["F", "8j", 0.0655, 0.2356, 0.7761]], "relaxed_in": "r²SCAN", "starting_structure": "a calculated one from the Alexandria database"}, "values": {"electron_mass_mₑ": "over 50", "electron_masses_by_direction_mₑ": {"at 4° from c": "over 50", "at 4° from the normal to the bc plane": "over 50", "along b": "over 50"}, "electron_density_of_states_mass_mₑ": 29, "effective_density_of_conduction_states_at_300_K_per_cm3": 3.8e+21, "distance_to_the_next_conduction_band_of_its_spin_eV": 2.41, "hole_mass_mₑ": 21, "hole_masses_by_direction_mₑ": {"at 9° from a": 15, "at 9° from the normal to the ab plane": 18, "along b": "over 50"}, "hole_density_of_states_mass_mₑ": 15, "effective_density_of_valence_states_at_300_K_per_cm3": 1.5e+21, "distance_to_the_next_valence_band_of_its_spin_eV": 0.15}, "ground_state": {"method": "r²SCAN", "program": "dft", "energy_above_hull_meV_per_atom": 38, "magnetic_order": "antiferromagnetic"}, "notes_on_the_results": {"notes": ["Electrons: 130 mₑ at 4° from c, 160 at 4° from the normal to the bc plane and 600 along b, with a harmonic mean of 190. Their density-of-states mass, with all bands and valleys, is 28.5 mₑ. At the edge's own wavevector, the next band of its spin lies 2.80 eV higher. Among the states within 0.1 eV of the edge, that vertical distance falls to about 2.41 eV.", "Holes: 14.6 mₑ at 9° from a, 17.9 at 9° from the normal to the ab plane and 63 along b, with a harmonic mean of 21.4. Their density-of-states mass, with all bands and valleys, is 15.4 mₑ. At the edge's own wavevector, the next band of its spin lies 0.36 eV lower. Among the states within 0.1 eV of the edge, that vertical distance falls to about 0.15 eV.", "HSE06 puts a band edge in another valley, so the masses may differ from these.", "The magnetic cell is twice as large as the crystal's primitive cell. That folds the bands, so the next band can be the same one, brought from another wavevector.", "The remaining notes are on the crystal's structure and ground state.", "Where a spin is spread over several atoms, as here, the gap in r²SCAN was typically about half of HSE06's in our tests."], "on_the_method": {"known_error": "We have no test on magnets or on bands as narrow as its electrons' and holes', whose masses depend strongly on the functional, and whose real carriers often hop as small polarons."}}, "run_times": {"this_property": ["r²SCAN single point with band energies, 4 runs (18 atoms, 144 k-points, spin-polarised): from 16 s (bands at 66 k-points) to 49 s (bands at 320 k-points) on 16 vCPUs, summing to 2.2 min.", "BoltzTraP2, band interpolation and Boltzmann transport (18 atoms, 6 bands, 157 irreducible k-points): 3 s on 4 vCPUs (AMD EPYC).", "Together these used 36 vCPU-minutes."]}}